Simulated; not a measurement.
{"formula": "CdTe", "space_group": "P6_3mc", "property": "refractive index and optical absorption", "method": {"name": "r²SCAN+rVV10 by independent particles, moved to HSE06's gap, without excitons, local fields, phonons or spin–orbit coupling", "program": "dft", "known_error": "In our tests on 54 crystals with direct gaps over 1.2 eV, it missed the refractive index measured below the gap by 3% on average, while Abbe numbers were about a quarter too high, and absorption near the edge was often only half the measured."}, "notes": ["The onsets share the error of HSE06's gap. In our tests on 150 semiconductors to which it gave 1 to 4 eV, HSE06 missed the measured gap by 0.3 eV on average, and was up to about 1 eV too narrow in ionic ones.", "The remaining notes are on the crystal's structure and ground state.", "The gap in r²SCAN+rVV10 is typically 20 to 30% too narrow, by our tests.", "With spin–orbit coupling a gap in r²SCAN+rVV10 is usually too narrow, so it needn't be nearer the real one than the gap without."], "caution": "Some of these results are doubtful; see the notes after them.", "structure": {"cell": {"a": 4.605, "c": 7.55}, "sites": [["Cd", "2b", "1/3", "2/3", 0], ["Te", "2b", "1/3", "2/3", 0.3742]], "relaxed_in": "r²SCAN+rVV10", "starting_structure": "a calculated one from the Materials Project"}, "values": {"refractive_index_at_long_wavelengths": 2.65, "electronic_permittivity": 7.03, "refractive_index_at_589_nm": 2.95, "refractive_index_at_589_nm_by_polarisation": {"across c": 2.94, "along c": 2.97}, "birefringence_at_long_wavelengths": 0.013, "birefringence_at_589_nm": 0.039, "abbe_number": null, "onset_of_direct_absorption_at_1_per_μm_eV": 1.67, "onset_above_band_gap_eV": 0.06, "onset_of_direct_absorption_at_10_per_μm_eV": 3.04, "direct_absorption_at_589_nm_per_μm": 4.4, "efficiency_of_an_ideal_solar_cell_0.5_μm_thick_by_direct_absorption_percent": 28.0}, "measured": ["Measured on CdTe (cubic, F-43m): electronic permittivity 7.2.", "Measured on CdTe (F-43m): electronic permittivity 7.13.", "Measured on CdTe (F-43m): refractive index 2.67 (infrared).", "Measured on CdTe (F-43m): refractive index 2.6 (at 10000 nm).", "Measured on CdTe (F-43m): refractive index 2.84 (at 1000 nm, wavelength approximate).", "Measured on CdTe (F-43m): refractive index 2.84 (single crystal, infrared).", "Measured on CdTe (F-43m): refractive index 2.74 (single crystal, average index).", "Measured on CdTe (zincblende, F-43m): refractive index 2.6 (infrared).", "Measured on CdTe (phase not stated): refractive index 2.84 (visible light, region of no absorption)."], "ground_state": {"method": "r²SCAN+rVV10", "program": "dft", "energy_above_hull_meV_per_atom": 0, "magnetic_order": "none"}, "notes_on_the_results": {"notes": ["Every transition is moved up by 0.39 eV, which makes the least direct gap 1.61 eV, as in HSE06. That is also its band gap.", "The transition across r²SCAN+rVV10's least direct gap, at Γ, is allowed: its Kane energy 2|p|²/m is 7.8 eV, as a mean over polarisations (12 across c and 0.00 along c). That is summed over the 2 transitions within about 0.03 eV of the lowest. Another strong transition lies only 0.07 eV higher, and isn't counted.", "The polarisations' onsets lie close together: their spread, from where one reaches 1 per μm to where all do, is 0.06 eV.", "Up to 9 eV, the mean ε₂, smoothed, has peaks of 13 at 4.4 eV and 13 at 5.9 eV.", "Light of 589 nm lies above the direct gap, so the index there is the real part of a complex one, which we haven't tested and which can change fast with the wavelength. The mean index rises by 0.0753 from 656 to 486 nm, for an Abbe number of 25.9, which doesn't count, since the crystal absorbs at or near those wavelengths.", "Sunlight (AM1.5G) offers 25.1 mA/cm² above the band gap of 1.61 eV, of which a film 500 nm thick on a mirror, with no reflection at its front, absorbs 23.2. With only the radiative loss of a perfect absorber with that gap, a film's efficiency would be 28.0%.", "Spin–orbit coupling, which is left out, narrows the least direct gap by 0.30 eV, and may move the onsets by as much. The absorption at 589 nm could then be much stronger. A solar cell's efficiency could be far from this one."]}, "run_times": {"this_property": ["HSE06 single point (4 atoms, 144 k-points): 9 s on 16 vCPUs (AMD EPYC).", "r²SCAN+rVV10 single point with independent-particle optics, 2 runs (4 atoms, 144 k-points): 10 s (1 k-point for the optics, 8 empty bands) and 7.3 min (25 empty bands) on 4 vCPUs.", "Together these used 32 vCPU-minutes."]}}